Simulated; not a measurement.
{"formula": "PdTiF6", "space_group": "R-3", "property": "effective masses", "method": {"name": "r²SCAN without spin–orbit coupling or phonons, as the bare bands' conductivity masses, averaged over each edge's carriers at 300 K", "program": "The DFT code and BoltzTraP2 26.3.1", "known_error": "We have no test on magnets or on bands as narrow as its electrons' and holes', whose masses depend strongly on the functional, and whose real carriers often hop as small polarons."}, "notes": ["A carrier's mass is the harmonic mean over directions.", "The distance to the next band is the least at one k-point, among the states within 0.1 eV of the edge.", "The masses are averaged over magnetic domains.", "The moments are held in their order, which a real crystal may have lost at 300 K. Another order, even of nearly the same energy, can halve or double a heavy mass.", "The remaining notes are on the crystal's structure and ground state.", "r²SCAN can choose the wrong magnetic order, or give one to a crystal that really has none."], "caution": "Some of these results are doubtful; see the notes after them.", "values": {"electron_mass_mₑ": 13, "electron_masses_by_direction_mₑ": {"in the ab plane": 13, "along c": 14}, "electron_density_of_states_mass_mₑ": 16, "effective_density_of_conduction_states_at_300_K_per_cm3": 1.6e+21, "distance_to_the_next_conduction_band_of_its_spin_eV": 0.01, "hole_mass_mₑ": 8.8, "hole_masses_by_direction_mₑ": {"in the ab plane": 8.7, "along c": 9.0}, "hole_density_of_states_mass_mₑ": 11, "effective_density_of_valence_states_at_300_K_per_cm3": 9.1e+20, "distance_to_the_next_valence_band_of_its_spin_eV": 0.02}, "structure": {"cell": {"a": 5.152, "c": 14.113}, "sites": [["Pd", "3a", 0, 0, 0], ["Ti", "3b", 0, 0, 0.5], ["F", "18f", 0.0276, 0.3801, 0.2435]], "relaxed_in": "r²SCAN", "starting_structure": "a calculated one, made by putting other elements into a structure from the Materials Project or the Crystallography Open Database and relaxing it with the learned potential PET-OMat"}, "ground_state": {"method": "r²SCAN", "program": "dft", "energy_above_hull_meV_per_atom": 0, "magnetic_order": "antiferromagnetic"}, "notes_on_the_results": {"notes": ["The gap of these bands, 2.32 eV, is well under HSE06's, 4.09, so their edges may be other states than the real ones, or have other shapes.", "The magnetic cell is twice as large as the crystal's primitive cell. That folds the bands, so the next band can be the same one, brought from another wavevector.", "The remaining notes are on the crystal's structure and ground state.", "Without a U, the gap in r²SCAN of a compound with moments on an open d shell can be several times too narrow."]}, "run_times": {"this_property": ["r²SCAN single point with band energies, 5 runs (16 atoms, 256 k-points, spin-polarised): from 24 s (bands at 1 k-point) to 41 s (bands at 305 k-points) on 16 vCPUs (AMD EPYC), summing to 2.8 min.", "BoltzTraP2, band interpolation and Boltzmann transport (16 atoms, 14 bands, 397 irreducible k-points): 7 s on 4 vCPUs (AMD EPYC).", "Together these used 46 vCPU-minutes."]}}